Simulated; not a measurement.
{"property": "migration barrier, by several methods", "host": "ZnTe", "host_structure": "zinc-blende", "defect": "interstitial V", "charge": 2, "unpaired_electrons": 3, "definition": "The highest point of the lowest path that was found on which the guest can travel without end in at least one direction, counted from the defect's lowest form (a form is a relaxed local minimum), at a fixed charge and spin. As for diffusion in equilibrium, the path needn't pass through that form, though a guest that starts there has to get out of it first. The guest may take a host atom's site while that atom stays beside it (within 3.3 Å for the lowest form, unless the path has a lower one, and about 4.7 Å on the way, or 0.3 Å more in the larger cell). It leaves out the energy to form the defect, and any trapping at others. That path is r²SCAN's, for travel in all three dimensions. A rough first look in r²SCAN tried the charges +4, +3, +2, +1 and 0, and set aside +4 and +3, for which it had no lowest form that held its carriers. This one was taken as the lowest of the rest over part of the gap. It needn't be the stable one at a given Fermi level.", "in_every_method": "The structures are r²SCAN's, in fixed supercells on the host's r²SCAN lattice, and the other methods' values are at those. A method shares the doubts of those that it builds on. There is no zero-point, thermal or spin–orbit term, and the two functionals have no added dispersion term. The number of unpaired electrons is held. A charged cell has a uniform background, and no correction, which would nearly cancel in a barrier.", "check_against_measurements": "Only the two functionals were set against measurements of anything like this defect. The search can miss a lower form or path, which no later method would mend, and a measured barrier can include trapping or be along a harder direction.", "methods": [{"method": "r²SCAN", "program": "dft", "how": "Plane-wave PAW DFT, on the host's r²SCAN lattice, with the supercell fixed and all atoms free. Forms were relaxed from many starts and joined by climbing-image elastic bands, in r²SCAN at 420 eV, in 64 sites with 2×2×2 k-points. The search then went on from its low forms and hops in 128 sites with one mean-value k-point. In all it took 64 relaxations and 24 bands in r²SCAN. r²SCAN's barrier is from single points on the deciding structures, at 520 eV with 2×2×2 k-points. Those runs were made earlier, and aren't among the times below.", "known_error": "It missed 10 loosely measured barriers of interstitials, most in nitrides, by 0.43 eV on average (at worst 1.15 too low).", "doubts": ["Some of these results are doubtful; see the notes after them."], "barrier_eV": 1.41, "notes_on_the_results": {"doubts": ["The search reached its limit of time before it had tried every likely hop, so a lower path is likelier than usual."]}}, {"method": "HSE06", "program": "dft", "how": "r²SCAN's value, plus the change from r²SCAN to HSE06 in self-consistent single points, in 64 sites at 520 eV with 2×2×2 k-points.", "known_error": "With its own structures it did about as well as r²SCAN on those.", "barrier_eV": 1.46}, {"method": "RPA+ on r²SCAN's orbitals", "program": "dft", "how": "r²SCAN's value, plus the change from r²SCAN to exact exchange with random-phase correlation and a local short-range correction, evaluated once on r²SCAN's orbitals. That is for the whole cell of 64 sites at 500 eV, without the cores' correlation, at the one k-point (½, ½, 0).", "known_error": "It wasn't checked on this sort of defect, and was no nearer than r²SCAN to other guests' measured barriers. Another k-point moved its change by up to 0.24 eV in a test with a small gap, and by 0.03 or less in four others.", "barrier_eV": 1.45, "each_run_with_its_scf": ["76.3 minutes on 60 vCPUs, with 40 GiB", "84.8 minutes on 60 vCPUs, with 40 GiB"]}, {"method": "RPA+ on HSE06's orbitals", "program": "dft", "how": "HSE06's value, plus the change from HSE06 to exact exchange with random-phase correlation and a local short-range correction, evaluated once on HSE06's orbitals. That is for the whole cell of 64 sites at 500 eV, without the cores' correlation, at the one k-point (½, ½, 0).", "known_error": "It wasn't checked on this sort of defect, and was no nearer than r²SCAN to other guests' measured barriers. Other k-points moved its change by up to 0.05 eV in five hops in Si and Ge.", "barrier_eV": 1.44, "each_run_with_its_scf": ["46.1 minutes on 60 vCPUs, with 57 GiB", "138.2 minutes on 60 vCPUs, with 58 GiB"]}, {"method": "CCSD(T) embedded in RPA+", "program": "dft", "how": "The value in RPA+ on HSE06's orbitals, plus the change when coupled cluster with singles, doubles and perturbative triples replaces it for a region around the defect, in the same cell and at the same k-point. It keeps about 8 to 11 virtual natural orbitals for each occupied one, with an MP2 correction for more. The rest of the crystal stays in RPA+.", "known_error": "It wasn't checked on this sort of defect, and was no nearer than r²SCAN to other guests' measured barriers. A larger region or more virtual orbitals moved it by up to 0.03 eV in five simple closed-shell hops.", "why_null": "It wasn't run, since a region of whole shells, with all the nearest neighbours of the atoms that change, would have over about 33 occupied orbitals, the limit that was set for these machines' memory.", "barrier_eV": null}], "structures": {"about": "r²SCAN's places in the smaller cell, in Å, of the atoms near the change, at the minimum and then at the saddle, where like atoms are paired by nearness. The saddle needn't lie beside the minimum, so the arrows needn't show a single hop, and an atom's periodic image may be nearer to the guest than the place that is shown.", "unit_cell_ang": [[6.114, 0.0, 0.0], [0.0, 6.114, 0.0], [0.0, 0.0, 6.114]], "supercell_ang": [[0.0, 0.0, 12.228], [12.228, 0.0, 0.0], [0.0, 12.228, 0.0]], "atoms": ["V 0.00 0.00 0.00 → 0.80 0.81 0.82", "Te 0.00 0.00 3.01 → -0.08 -0.02 3.18", "Te 0.00 3.01 0.00 → -0.07 3.18 -0.01", "Te 3.01 0.00 0.00 → 3.21 -0.06 -0.05", "Zn 1.64 -1.64 1.64 → 1.64 -1.72 1.53", "Zn 1.64 1.63 -1.64 → 1.63 1.53 -1.71", "Zn -1.64 1.64 1.63 → -1.75 1.63 1.62", "Zn -1.64 -1.64 -1.64 → -1.53 -1.53 -1.53", "Te -3.01 0.00 0.00 → -3.05 0.01 0.01", "Te 0.00 -3.01 0.00 → 0.00 -3.06 0.00", "Te 0.00 0.00 -3.02 → 0.00 0.00 -3.06"]}, "run_times": ["r²SCAN single point, in the DFT code, 2 runs (65 atoms): 59 to 125 s each on 16 vCPUs (AMD EPYC).", "HSE06 single point, in the DFT code, 2 runs (65 atoms): 447 to 1,468 s each on 16 vCPUs (AMD EPYC).", "RPA+ single point on r²SCAN's orbitals, in the DFT code, 2 runs (65 atoms): 4,579 to 5,091 s each on 60 vCPUs (Intel Xeon).", "RPA+ single point on HSE06's orbitals, in the DFT code, 2 runs (65 atoms): 2,768 to 8,293 s each on 60 vCPUs (AMD EPYC, Intel Xeon)."]}